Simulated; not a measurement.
{"formula": "LiTaO2", "space_group": "P6_3/mmc", "property": "thermal expansion", "method": {"name": "the quasi-harmonic approximation to first order (Grüneisen's relation), by finite displacements in r²SCAN", "program": "The DFT code for the forces and stresses, with our own scripts for the phonons and their sums", "known_error": "In our test of r²SCAN on 31 insulators without moments, mostly simple and all bonded in three dimensions, the mean coefficient near 300 K was typically 9% from the measured one, and nine in ten were within 20%, while the seven whose axes were compared, all uniaxial, were typically 1 × 10⁻⁶/K off along an axis and 4 at worst, which a crystal that expands more may exceed."}, "notes": ["The phonons are frozen waves at 4 special wavevectors, in supercells of up to 32 atoms, with the crystal pulled and pushed by up to 0.8%.", "The modes and the stiffness are kept as at 0 K, so above 300 K a real crystal's coefficient usually rises further than these do.", "The full quasi-harmonic approximation, which lets the crystal soften as it swells, tends to overshoot in insulators. Here the full approximation takes each frequency as a straight line in the strain. In our test on seven cubic crystals, a fifth to a third of its rise over the first-order value came from that simplification.", "The listed modes are at the volume of 0 K, and their Grüneisen parameters are for pressure from all sides. A single mode's is less sure than a group's, above all at a low frequency.", "Left out are defects, melting and other changes of phase, and any anharmonicity beyond the modes' shift with strain.", "A mean coefficient is over the directions, and at one temperature unless a range is named. The bulk moduli are Reuss's bound. Those at 0 and 300 K are the static lattice's at those temperatures' volumes, so they have only the softening that comes from swelling. The modes are grouped by frequency, and their Grüneisen parameters are weighted by heat capacity. Those, the thermal pressures and any compliances are at the volume of 0 K with zero-point motion, and the mean coefficient is the thermal pressure over three times the modulus there.", "Wavevectors q are in the reciprocal axes of the conventional cell.", "The values leave out spin–orbit coupling.", "The remaining notes are on the crystal's structure and ground state.", "The gap in r²SCAN is typically 20 to 30% too narrow, by our tests.", "With spin–orbit coupling a gap in r²SCAN is usually too narrow, so it needn't be nearer the real one than the gap without."], "caution": "Some of these results are doubtful; see the notes after them.", "values": {"mean_linear_expansion_at_300_K_1e-6_per_K": 11.1, "expansion_by_axis_at_300_K_1e-6_per_K": {"a": 7.6, "b": 7.6, "c": 18.1}, "thermal_pressure_by_axis_at_300_K_MPa_per_K": {"a": 5.3, "b": 5.3, "c": 5.3}, "compliances_at_0_K_per_TPa": {"S11 + S12": 1.7, "S13": -0.27, "S33": 3.97}, "mean_linear_expansion_by_temperature_1e-6_per_K": {"100 K": 3.5, "200 K": 8.7, "300 K": 11.1, "400 K": 12.3, "500 K": 12.9, "700 K": 13.4, "1000 K": null, "1300 K": null}, "mean_linear_expansion_from_300_to_1000_K_1e-6_per_K": null, "fully_quasi_harmonic_expansion_at_300_K_1e-6_per_K": 11.8, "mean_gruneisen_parameter_at_300_K": 1.61, "mean_frequency_by_half_of_the_modes_cm-1": {"lower": 253, "upper": 491}, "gruneisen_parameter_by_half_of_the_modes": {"lower": 2.0, "upper": 1.0}, "part_of_mean_expansion_by_half_of_the_modes_1e-6_per_K": {"lower": 8.1, "upper": 3.0}, "thermal_pressure_at_300_K_MPa_per_K": 5.3, "zero_point_swelling_percent_of_volume": 1.03, "volume_at_300_K_Å3_per_atom": 9.63, "density_at_300_K_g_per_cm3": 9.48, "static_bulk_modulus_GPa": 165, "bulk_modulus_at_0_K_GPa": 159, "bulk_modulus_at_300_K_GPa": 155, "heat_capacity_at_constant_pressure_at_300_K_J_per_K_mol_atoms": 19.3, "specific_heat_at_300_K_J_per_g_K": 0.35, "calculated_wavevectors": [{"at": "A", "percent_of_zone": 6.2, "modes_as_cm-1_and_gruneisen_parameter": [[37, 3.9], [37, 3.9], [37, 3.9], [37, 3.9], [75, 1.9], [75, 1.9], [213, 4.72], [213, 4.72], [213, 4.72], [213, 4.72], [413, 1.27], [413, 1.27], [413, 1.27], [413, 1.27], [419, 1.15], [419, 1.15], [419, 1.15], [419, 1.15], [512, 1.05], [512, 1.05], [659, 0.85], [659, 0.85], [706, 0.93], [706, 0.93]]}, {"at": "q = (1/4, 0, 1/2)", "percent_of_zone": 37.5, "modes_as_cm-1_and_gruneisen_parameter": [[119, 1.2], [119, 1.2], [135, 1.1], [135, 1.1], [201, 0.98], [201, 0.98], [237, 3.97], [237, 3.97], [319, 2.45], [319, 2.45], [380, 3.27], [380, 3.27], [424, 1.17], [424, 1.17], [432, 1.16], [432, 1.16], [452, 1.12], [452, 1.12], [491, 1.0], [491, 1.0], [530, 0.79], [530, 0.79], [619, 0.83], [619, 0.83]]}, {"at": "L", "percent_of_zone": 18.8, "modes_as_cm-1_and_gruneisen_parameter": [[191, 0.6], [191, 0.6], [192, 0.91], [192, 0.91], [258, 3.4], [258, 3.4], [268, 1.06], [268, 1.06], [355, 3.46], [355, 3.46], [389, 2.25], [389, 2.25], [430, 1.13], [430, 1.13], [443, 1.13], [443, 1.13], [471, 1.01], [471, 1.01], [500, 0.92], [500, 0.92], [533, 1.03], [533, 1.03], [558, 0.79], [558, 0.79]]}, {"at": "q = (1/4, 1/4, 1/2)", "percent_of_zone": 37.5, "modes_as_cm-1_and_gruneisen_parameter": [[181, 0.84], [181, 0.84], [212, 0.89], [212, 0.89], [254, 1.06], [254, 1.06], [300, 2.59], [300, 2.59], [356, 3.51], [356, 3.51], [362, 2.29], [362, 2.29], [445, 1.07], [445, 1.07], [455, 1.08], [455, 1.08], [472, 1.07], [472, 1.07], [483, 0.97], [483, 0.97], [502, 1.04], [502, 1.04], [558, 0.85], [558, 0.85]]}]}, "structure": {"cell": {"a": 2.891, "c": 10.48}, "sites": [["Li", "2a", 0, 0, 0], ["Ta", "2c", "1/3", "2/3", 0.25], ["O", "4f", "1/3", "2/3", 0.6227]], "relaxed_in": "r²SCAN", "starting_structure": "a calculated one from the Alexandria database"}, "ground_state": {"method": "r²SCAN", "program": "dft", "energy_above_hull_meV_per_atom": 0, "magnetic_order": "none"}, "notes_on_the_results": {"notes": ["As a check, a set that samples the zone more coarsely (2 special wavevectors, in supercells of up to 32 atoms) gives a mean coefficient of 10.8 × 10⁻⁶/K and a mean Grüneisen parameter of 1.56, both at 300 K. Along an axis the two sets' coefficients differ by up to 1.1 × 10⁻⁶/K. Both sets were chosen by the learned potentials PET-OMAD and PET-MAD, which give 19.8 and 14.8 × 10⁻⁶/K for the mean coefficient at 300 K, on structures that the potentials relaxed and DFT didn't.", "By 1000 K its length along an axis has changed by over 1.7%, beyond which this first-order theory isn't trusted. At face value, and if the crystal stays solid, its mean coefficients in 10⁻⁶/K are 13.8 at 1000 K, 13.9 at 1300 K and an average of 13.1 from 300 to 1000 K, none of which is counted as a result.", "In the coarser set of wavevectors, the Grüneisen parameters of the groups of modes differ by up to 0.09, and their mean frequencies by up to 1%.", "No mode at these wavevectors has a negative Grüneisen parameter.", "In DFT the crystal has no imaginary mode at the wavevectors that were calculated for these numbers, near the volume that zero-point motion gives it. It is stable throughout the zone in the learned potentials PET-OMAD, PET-MAD and PET-OMat, on structures that the potentials relaxed and DFT didn't.", "A separate calculation of its harmonic spectrum, by frozen waves, found no imaginary mode at its own wavevectors."]}, "run_times": {"this_property": ["The learned potential PET-OMAD, relaxation, and quasi-harmonic phonons in supercells (8-atom unit cell): 2.4 min on 4 vCPUs (AMD EPYC).", "The learned potential PET-MAD, relaxation, and quasi-harmonic phonons in supercells (8-atom unit cell): 3.6 min on 4 vCPUs (AMD EPYC).", "The learned potential PET-OMat, relaxation, and quasi-harmonic phonons in supercells (8-atom unit cell): 2.4 min on 4 vCPUs (AMD EPYC).", "r²SCAN single point, 12 runs (8 atoms, 363 k-points): 5 to 14 s each on 4 vCPUs, summing to 77 s.", "r²SCAN single point, 84 runs: from 8 s (16 atoms, 176 k-points) to 23 s (32 atoms, 84 k-points) on 16 vCPUs, summing to 22 min.", "Together these used 6.4 vCPU-hours."]}}